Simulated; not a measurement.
{"formula": "MgHg4Se5", "space_group": "I-4m2", "property": "dielectric response", "method": {"name": "r²SCAN perturbation theory for the field, and r²SCAN+rVV10 finite displacements for the vibrations, at 0 K", "program": "dft", "known_error": "In our tests against measurements, in r²SCAN, electronic permittivities were typically 5% off (81 crystals)."}, "notes": ["HSE06, or a U, can also open a gap in a crystal that is really a metal, and an insulator's response then doesn't apply to it.", "The remaining notes are on the crystal's structure and ground state.", "The ground state's two gaps alone don't show whether spin–orbit coupling has inverted the bands."], "caution": "The crystal's structure or ground state is in some doubt; see the notes after the results.", "structure": {"cell": {"a": 4.323, "c": 30.367}, "sites": [["Mg", "2a", 0, 0, 0], ["Hg", "4e", 0, 0, 0.199], ["Hg", "4e", 0, 0, 0.403], ["Se", "2c", 0, 0.5, 0.25], ["Se", "4f", 0, 0.5, 0.0457], ["Se", "4f", 0, 0.5, 0.6481]], "relaxed_in": "r²SCAN+rVV10", "starting_structure": "a calculated one, made by putting other elements into a structure from the Materials Project or the Crystallography Open Database and relaxing it with the learned potential PET-OMat"}, "values": {"static_permittivity": null, "electronic_permittivity": null, "ionic_permittivity": null, "refractive_index": null, "principal_refractive_indices": null, "birefringence": null, "reflectance_below_the_gap": null, "electronic_polarisability_Å3_per_formula_unit": null, "static_permittivity_tensor": null, "electronic_permittivity_tensor": null, "born_charges_e": null, "infrared_active_frequencies_cm-1": null, "permittivity_that_each_adds": null, "other_optical_frequencies_cm-1": null, "highest_polar_longitudinal_frequency_cm-1": null}, "ground_state": {"method": "r²SCAN+rVV10", "program": "dft", "energy_above_hull_meV_per_atom": 31, "magnetic_order": "none"}, "notes_on_the_results": {"notes": ["No permittivity is given. In r²SCAN+rVV10 the crystal has no gap, so it screens a steady field completely.", "The crystal has no gap in r²SCAN+rVV10, and a separate run found one of 0.42 eV in HSE06. Band gap in HSE06, with spin–orbit coupling: 0.30 eV, against 0.42 eV without it.", "The remaining notes are on the crystal's structure and ground state.", "The ground state's bands, in r²SCAN+rVV10, touch or overlap only slightly, and that functional can close a real gap."]}}